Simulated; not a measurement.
{"formula": "Y4AuSe2S", "space_group": "P2/m", "property": "Bader charges", "method": {"name": "r²SCAN, with Bader's analysis of the density", "program": "our DFT code", "known_error": "In our tests on over 100 crystals, our DFT code's and VASP's mean charges of an element differed by 0.01 e in the median, and by about 0.3 e at most, in perchlorates, where our DFT code's match a calculation with all the electrons."}, "notes": ["A Bader charge is not an oxidation state: in a salt it's usually smaller, and in an alloy it also counts how the atoms share the space.", "Our own script averages the atoms' charges, and gives any maximum of the density on a bond between two like atoms of a non-metal or metalloid to those atoms.", "Electrons between the atoms, as in an electride, count as an atom's unless the density has a maximum there.", "The values leave out spin–orbit coupling."], "structure": {"cell": {"a": 7.128, "b": 3.986, "c": 7.139, "beta": 108.79}, "sites": [["Y", "2m", 0.2383, 0, 0.7441], ["Y", "2n", 0.2399, 0.5, 0.2474], ["Au", "1a", 0, 0, 0], ["Se", "1e", 0.5, 0.5, 0], ["Se", "1g", 0.5, 0, 0.5], ["S", "1f", 0, 0.5, 0.5]], "relaxed_in": "r²SCAN", "starting_structure": "a calculated one from the Alexandria database"}, "values": {"mean_charges_e": {"Y": 1.76, "Au": -2.27, "Se": -1.56, "S": -1.66}, "mean_basin_volumes_Å3": {"Y": 15.8, "Au": 35.8, "Se": 32.1, "S": 28.7}}, "ground_state": {"method": "r²SCAN", "program": "our DFT code", "energy_above_hull_meV_per_atom": 30, "magnetic_order": "none"}, "run_times": {"this_property": ["Our DFT code, r²SCAN single point with Bader charges (8 atoms, 432 k-points): 14 s on 16 vCPUs (AMD EPYC)."]}}